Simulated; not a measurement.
{"formula": "Ag2AuF6", "space_group": "P2_1/c", "property": "plasma frequency and Fermi velocity", "method": {"name": "r²SCAN", "program": "The DFT code and BoltzTraP2 26.3.1", "known_error": "In our tests on 28 metals, its plasma frequencies missed the measured ones by 13% in the median and were mostly too high, most of all in the magnets Fe and FeSn, at 1.7 and 2.6 times the measured."}, "notes": ["BoltzTraP2 interpolated the bands from 1628 irreducible k-points. The sums over the Fermi surface are at 300 K, without spin–orbit coupling. The plasma frequency is Drude's, unscreened. All electrons are taken to have one mean free path λ, which isn't calculated. Correlations that make electrons heavier are left out.", "These are the figures of the magnetic order that is given, and can change much with that order.", "The remaining notes are on the crystal's structure and ground state.", "Without a U, r²SCAN can turn an insulating oxide or halide with moments into a metal.", "r²SCAN can give a metal moments that are too large, or that the real one lacks, and can choose the wrong order."], "caution": "Some of these results are doubtful; see the notes after them.", "values": {"plasma_frequency_eV": 0.44, "rms_fermi_velocity_1e5_m_per_s": 0.98, "resistivity_times_mean_free_path_1e-16_ohm_m2": 267, "lowest_plasma_frequency_eV": 0.17, "highest_plasma_frequency_eV": 0.53, "resistivity_times_mean_free_path_along_best_axis_1e-16_ohm_m2": 189, "resistivity_times_mean_free_path_along_worst_axis_1e-16_ohm_m2": null, "spin_polarisation_of_current_percent": -100}, "structure": {"cell": {"a": 6.585, "b": 6.96, "c": 6.498, "beta": 114.92}, "sites": [["Ag", "4e", 0.3605, 0.0683, 0.6674], ["Au", "2a", 0, 0, 0], ["F", "4e", 0.0001, 0.2212, 0.4792], ["F", "4e", 0.2704, 0.5222, 0.4498], ["F", "4e", 0.42, 0.1545, 0.3769]], "relaxed_in": "r²SCAN", "starting_structure": "a calculated one from the Alexandria database"}, "ground_state": {"method": "r²SCAN", "program": "dft", "energy_above_hull_meV_per_atom": 62, "magnetic_order": "ferromagnetic", "kind_of_order_is_decided_in_this_method": false}, "notes_on_the_results": {"notes": ["The plasma frequency is 0.53 eV at 16° from c, 0.51 along b and 0.17 at 16° from the normal to the bc plane, with a root mean square of 0.44.", "The resistivity times λ is 189 × 10⁻¹⁶ Ω m² at 16° from c, 195 along b and 1200 at 16° from the normal to the bc plane, with a harmonic mean of 267. A product of over 999 isn't given as a value, since it is only rough, and the k-mesh's noise can make it far too low.", "The mean plasma frequency is 0.00 eV for the majority spin and 0.44 eV for the minority spin, which add in squares. In these sums the two spins have 0.00 and 0.12 states per eV and atom. With one relaxation time, the current's spin polarisation is 100%, in favour of the minority spin.", "A plasma frequency under 0.2 eV may be mostly the k-mesh's noise.", "In this method it has few carriers, whose number rests on a slight overlap of the bands, so these figures are only rough.", "The remaining notes are on the crystal's structure and ground state.", "The magnetic order is undecided, since the lowest states are too close to rank with confidence."]}, "run_times": {"this_property": ["r²SCAN single point with band energies, 11 runs (18 atoms, 384 k-points, spin-polarised): from 47 s (bands at 320 k-points) to 60 s (bands at 300 k-points) on 16 vCPUs (AMD EPYC), summing to 10 min.", "BoltzTraP2, band interpolation and Boltzmann transport, 4 runs (18 atoms): from 2 s (5 bands, 221 irreducible k-points) to 12 s (6 bands, 1,628 irreducible k-points) on 4 vCPUs (Intel Xeon), summing to 20 s.", "Together these used 2.7 vCPU-hours."]}}